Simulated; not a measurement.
{"formula": "Ca3La3Ge4", "space_group": "Amm2", "property": "electric field gradients and quadrupole couplings", "method": {"name": "r²SCAN", "program": "dft", "known_error": "In our tests on 74 crystals, 83 quadrupole couplings of various elements lay typically 10% from the measured ones, and within 25% four times in five, though small ones can be far off."}, "notes": ["The gradients are for atoms at rest. Vzz is the tensor's principal value of largest size. A coupling is the size of eQVzz/h, for the isotope's tabulated quadrupole moment Q (Stone, IAEA, INDC(NDS)-0833, 2021). A site's number counts its element's sites in the structure's order."], "caution": "Some of these results are doubtful; see the notes after them.", "structure": {"cell": {"a": 4.557, "b": 11.047, "c": 11.081}, "sites": [["Ca", "2a", 0, 0, 0], ["Ca", "4e", 0.5, 0.2471, 0.0748], ["La", "2a", 0, 0, 0.6534], ["La", "4d", 0, 0.176, 0.3252], ["Ge", "2b", 0.5, 0, 0.2105], ["Ge", "2b", 0.5, 0, 0.442], ["Ge", "4e", 0.5, 0.1165, 0.8249]], "relaxed_in": "r²SCAN", "starting_structure": "a calculated one from the Alexandria database"}, "values": {"sites": {"Ca1": {"Vzz_1e21_V_per_m2": 0.92, "asymmetry": 0.98, "isotope": "43Ca", "quadrupole_coupling_size_MHz": 0.903, "highest_NQR_line_MHz": 0.173}, "Ca2": {"Vzz_1e21_V_per_m2": 1.99, "asymmetry": 0.18, "isotope": "43Ca", "quadrupole_coupling_size_MHz": 1.96, "highest_NQR_line_MHz": 0.419}, "La1": {"Vzz_1e21_V_per_m2": 7.88, "asymmetry": 0.12, "Vzz_axis": "along b", "isotope": "139La", "quadrupole_coupling_size_MHz": 39.2, "highest_NQR_line_MHz": 8.4}, "La2": {"Vzz_1e21_V_per_m2": 10.8, "asymmetry": 0.07, "Vzz_axis": "along c", "isotope": "139La", "quadrupole_coupling_size_MHz": 53.6, "highest_NQR_line_MHz": 11.5}, "Ge1": {"Vzz_1e21_V_per_m2": 12.1, "asymmetry": 0.16, "isotope": "73Ge", "quadrupole_coupling_size_MHz": 57.2, "highest_NQR_line_MHz": 9.51}, "Ge2": {"Vzz_1e21_V_per_m2": 10.1, "asymmetry": 0.1, "isotope": "73Ge", "quadrupole_coupling_size_MHz": 47.6, "highest_NQR_line_MHz": 7.93}, "Ge3": {"Vzz_1e21_V_per_m2": 10.1, "asymmetry": 0.06, "isotope": "73Ge", "quadrupole_coupling_size_MHz": 48.0, "highest_NQR_line_MHz": 8.0}}}, "ground_state": {"method": "r²SCAN", "program": "dft", "energy_above_hull_meV_per_atom": 34, "magnetic_order": "none"}, "notes_on_the_results": {"notes": ["At Ca1, Ca2, Ge1, Ge2 and Ge3, a coarser mesh of k-points may change the gradient by up to a quarter, or by 0.04 × 10²¹ V/m² where it is small.", "Where the asymmetry is near 1, Vzz's sign and axis say little."]}, "run_times": {"this_property": ["r²SCAN single point with electric field gradients, 2 runs (10 atoms): 26 s (640 k-points) and 49 s (1,440 k-points) on 16 vCPUs (AMD EPYC)."]}}